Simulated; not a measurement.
{"step": "IrF* → Ir* + F*", "covered_by": "H*, 6 in the cell, or 5.5 a nm²", "face": "Ir(211)", "about": "Part of a network of reactions for the thermal atomic layer deposition of Ir on itself. The slab was cut from the crystal at rev-vdW-DF2's lattice (a = 3.859 Å), and is 8.5 Å thick, with its lowest 50% of atoms held. It has (111) terraces three atoms wide, between (100) steps. In rev-vdW-DF2's tests of this slab with Cl, CO and an adatom, a finer k-mesh than the energies' moved an energy of adsorption by up to 0.008 eV (0.4%), a wider cell (where the site was the same) by 0.009 eV (0.5%), and more held layers by 0.02 eV (1.2%), where the percentages are of those energies' mean size.", "method": "Plane-wave PAW DFT in our DFT code. rev-vdW-DF2 made the structures and vibrations, from starts that learned potentials proposed, and r²SCAN+rVV10, optB88-vdW and RPBE are single points on those structures. optB88-vdW is close kin to rev-vdW-DF2, so their agreement shows little. RPBE has no dispersion, so it binds large fragments too weakly, to the slab and to each other. A star marks what is adsorbed. Energies are electronic, with no zero-point energy unless they say so. PET-MAD ran with D3 dispersion. The slab is Ir72, with its lowest 36 atoms held, in a cell of 1.09 nm² by 25 Å, with a dipole correction. Its k-mesh is 2×2 shifted for structures and 3×3 shifted for energies, which are extrapolated from a Gaussian smearing of 0.2 eV. Each energy had a search for lower electronic states. rev-vdW-DF2's also tested for a magnet, and the other methods have spin only where it found one. In a bond or a structure the slab's atoms are marked (s) and the layer's (l), and z is from the slab's highest atom under the layer alone. Atoms count as bonded within 1.22 times the sum of their covalent radii plus 0.1 Å, and hollows of different stacking aren't told apart. Wavenumbers are with the slab held still, so by the reduced mass the stretch of a bond to one of its atoms is too low, by up to about half where that atom is much the lighter. The layer is held still too, so the stretch of a heavy atom's bond to one of its light atoms can be several times too low. The layer's copies are spectators, and whatever the equation names is added to them. Every structure has that same count, which stay whole on the slab but are arranged anew, and its energy is taken against the layer alone, as its own search arranged it, which needn't be the lowest way. What is added can squeeze the spectators into the rest of a small cell, which can cost more than on a wide face at this coverage. Only a metal atom that is added, bare or in a complex, may bond to spectators, and not if one of its ligands is their like. Any other bond to one counts as another species, and so as another step. Whether such a layer would form, or last at a process's temperature, isn't tested here. Each reactant and product is at its lowest found, in a cell of its own with the whole layer.", "the_layer_alone_in_rev-vdW-DF2": {"copies_by_their_bonds": {"H to 2 Ir": 6}}, "search": "The learned potential PET-MAD began 18 scans and 40 guesses with the bonds half made, tried tops in 64 further arrangements of the spectators, and refined the lowest. DFT tried 3 of its lowest paths, and a lower one may exist. Moves between sites, of the spectators too, are taken to be faster than the step.", "known_errors": ["Against 15 barriers of small molecules on Ru, Rh, Ir and NiAl, derived from measurements (three are those of functionals that match molecular beams, one of them RPBE), the mean absolute error was 0.41 eV (46% of the mean size) in rev-vdW-DF2, 0.50 (55%) in r²SCAN+rVV10, 0.35 (39%) in optB88-vdW and 0.16 (18%) in RPBE. On average rev-vdW-DF2 put the 7 from the gas 0.56 eV (77%) too low, the 5 splittings on the surface 0.29 eV (31%) too low and the 3 recombinations 0.28 eV (22%) too high. In rev-vdW-DF2, 29 differences between them of over 0.2 eV (0.87 on average) were 58% off, and 86% had the right sign. So rev-vdW-DF2 missed our pass mark (0.2 eV and 25%, with differences under 50% off and 85% right in sign). RPBE met it. Trends between faces are barely tested. No measured case had a halogen, a precursor or a large ligand, or was on Mo or a silicide.", "In all 26 whole reactions that were checked against tabulated enthalpies (of metal halides, carbonyls and RuO₄), all four methods put the way from the gaseous precursor to the film too far uphill, by a mean 1.6 to 1.9 eV a molecule (47% to 57% of the mean size). Their spread doesn't show this error, and how it's shared among the steps is unknown.", "That check is of clean faces. Among spectators only two values were checked, water's binding among O on Ru and CO's barrier to burning among O on Rh (with 0.44 of a layer, against the measured 0.5), and the mean absolute error was 0.18 eV (20% of the mean size) in rev-vdW-DF2, 0.33 (37%) in r²SCAN+rVV10, 0.18 (21%) in optB88-vdW and 0.27 (30%) in RPBE. These are too few for a pass.", "A lower arrangement may exist. A fragment that is no step's reactant has seldom had such a start.", "Of 161 random states and tops on covered faces, a search twice as long from another seed found one lower by over 0.1 eV for 29 (18%), by 1.12 eV at most, and only a higher one for 25. It found one for 1 of the 2 that had none.", "In 14 random cases with no spin in the narrower cells, VASP's r²SCAN+rVV10 gave the saddles' heights over their two ends within 0.008 eV of this program's on average (1.0% of their mean size), and 0.04 eV at worst."], "outcome": "The top is a saddle that was converged on DFT's forces, with a negative curvature along its mode. DFT relaxations from its two sides gave the structures before and after it. Those could stop at 0.05 eV/Å, so either may be a shelf and no true minimum.", "top_above_the_reactants_eV": {"covered": {"rev-vdW-DF2": 1.04, "r²SCAN+rVV10": 1.02, "optB88-vdW": 1.04, "RPBE": 1.13, "range": "0.11 eV, 10% of their mean size (0.02 eV without RPBE)"}, "clean": {"rev-vdW-DF2": 0.82, "r²SCAN+rVV10": 0.81, "optB88-vdW": 0.8, "RPBE": 0.88}}, "top_above_the_products_eV": {"covered": {"rev-vdW-DF2": 0.13, "r²SCAN+rVV10": 0.22, "optB88-vdW": 0.12, "RPBE": 0.06, "range": "0.16 eV, 121% of their mean size (0.10 eV without RPBE)"}, "clean": {"rev-vdW-DF2": 0.42, "r²SCAN+rVV10": 0.47, "optB88-vdW": 0.41, "RPBE": 0.36}}, "reaction_energy_eV": {"covered": {"rev-vdW-DF2": 0.91, "r²SCAN+rVV10": 0.8, "optB88-vdW": 0.92, "RPBE": 1.07, "range": "0.27 eV, 29% of their mean size (0.12 eV without RPBE)", "signs": "agree"}, "clean": {"rev-vdW-DF2": 0.41, "r²SCAN+rVV10": 0.34, "optB88-vdW": 0.38, "RPBE": 0.52}}, "rise_of_the_top_from_the_clean_face_eV": {"rev-vdW-DF2": 0.81, "r²SCAN+rVV10": 0.84, "optB88-vdW": 0.84, "RPBE": 0.9, "range": "0.09 eV, 11% of their mean size (0.03 eV without RPBE)", "signs": "agree"}, "rates": {"about": "By transition-state theory, at kT/h over the highest in free energy of the top and the two sides, with no tunnelling, diffusion or count of equivalent paths. Where two fragments meet, a constant is per site, and is to be multiplied by both coverages. The adsorbate's atoms vibrate harmonically on a rigid slab, with imaginary modes and those under 50 cm⁻¹ raised to that, which understates the entropy of what is loosely bound. They leave out the layer's own vibrations and the entropy of its arrangements.", "°C": [200, 300, 400], "forward": {"rev-vdW-DF2_zero_point_change_to_the_top_eV": -0.01, "rev-vdW-DF2_prefactor_over_the_top_at_300_°C_per_s": "1.5e+12", "log10_rate_constant_per_s": {"rev-vdW-DF2": [1.2, 3.1, 4.4], "r²SCAN+rVV10": [1.4, 3.3, 4.6], "optB88-vdW": [1.2, 3.1, 4.5], "RPBE": [0.2, 2.3, 3.8], "range": [1.2, 1.0, 0.8], "range_without_RPBE": [0.2, 0.2, 0.2]}}, "backward": {"rev-vdW-DF2_zero_point_change_to_the_top_eV": -0.01, "rev-vdW-DF2_prefactor_over_the_top_at_300_°C_per_s": "5.7e+12", "log10_rate_constant_per_s": {"rev-vdW-DF2": [11.5, 11.7, 11.9], "r²SCAN+rVV10": [10.5, 10.9, 11.2], "optB88-vdW": [11.6, 11.8, 12.0], "RPBE": [12.2, 12.3, 12.4], "range": [1.7, 1.4, 1.2], "range_without_RPBE": [1.1, 0.9, 0.8]}}}, "in_rev-vdW-DF2": {"apart": {"IrF*": "Ir to 5 Ir", "Ir*": "Ir to 5 Ir", "F*": "F to 2 Ir"}, "along_the_path": {"before": {"eV_against_the_top_on_the_structures_mesh": -0.83, "parting_Ir1–F2_Å": 1.89, "bonded": "Ir to 5 Ir"}, "top": {"eV_against_the_top_on_the_structures_mesh": 0.0, "parting_Ir1–F2_Å": 2.87, "bonded": "Ir to 5 Ir; F to 1 Ir"}, "after": {"eV_against_the_top_on_the_structures_mesh": 0.0, "parting_Ir1–F2_Å": 3.06, "bonded": "Ir to 5 Ir; F to 1 Ir"}}, "at_the_top": {"bonds_to_the_slab_Å": {"Ir1–Ir(s)": [2.53, 2.56, 2.63, 2.63, 2.69], "F2–Ir(s)": [1.98]}, "bader_charge_e": -0.54, "bader_charges_e": {"Ir1": 0.04, "F2": -0.58}, "work_function_eV": {"the_layer_alone": 5.71, "with_it": 5.79}, "wavenumbers_cm-1": "37i 81 104 112 153 473", "to_the_nearest_spectators_Å": ["Ir1–H(l) 3.37", "Ir1–H(l) 4.06", "F2–H(l) 4.09"], "structure_Å": "Ir1 0.00 0.00 0.69; F2 -0.08 -2.55 2.00; Ir(s) -0.98 0.98 -1.43; Ir(s) 1.17 -0.79 -1.44; Ir(s) 1.47 1.77 -0.70; Ir(s) -2.40 -0.81 0.00; Ir(s) -0.28 -2.53 0.03; H(l) -3.33 0.23 1.17; H(l) 2.85 -2.86 0.27; H(l) 3.13 -4.91 1.11"}}, "run_times": ["a search for a fragment's layers with the learned potential PET-MAD (98 atoms): 2,523 s on 16 vCPUs (AMD EPYC).", "anneals by molecular dynamics, and relaxations with a learned potential, and not DFT (78 atoms): 129 s on one shared H100.", "relaxations with a learned potential, and not DFT (78 atoms): 1 s on one shared H100.", "rev-vdW-DF2 relaxation of a slab in our DFT code, 4 runs (78 atoms): 43 to 81 s each on 16 vCPUs (AMD EPYC, Intel Xeon).", "rev-vdW-DF2 single point on a slab in our DFT code, with a search for lower electronic states, 4 runs (78 to 80 atoms): 31 to 1,057 s each on 16 vCPUs (AMD EPYC, Intel Xeon).", "a search for a fragment's poses with the learned potential PET-MAD (74 atoms): 228 s on 16 vCPUs (Intel Xeon).", "a search for a step's saddles with the learned potential PET-MAD, 2 runs (74 to 80 atoms): 439 to 983 s each on 16 vCPUs (AMD EPYC).", "a search for a fragment's poses among spectators with the learned potential PET-MAD (80 atoms): 233 s on 16 vCPUs (AMD EPYC).", "rev-vdW-DF2 search for a saddle and its ends in our DFT code, with the learned potential PET-MAD choosing the steps (80 atoms): 710 s on 16 vCPUs (AMD EPYC).", "r²SCAN+rVV10 single point on a slab in our DFT code, with a search for lower electronic states, 2 runs (78 to 80 atoms): 154 to 789 s each on 16 vCPUs (AMD EPYC, Intel Xeon).", "optB88-vdW single point on a slab in our DFT code, with a search for lower electronic states, 2 runs (78 to 80 atoms): 61 to 208 s each on 16 vCPUs (AMD EPYC, Intel Xeon).", "RPBE single point on a slab in our DFT code, with a search for lower electronic states, 2 runs (78 to 80 atoms): 45 to 51 s each on 16 vCPUs (AMD EPYC).", "rev-vdW-DF2 force constants of an adsorbate by finite differences in our DFT code (80 atoms): 239 s on 16 vCPUs (AMD EPYC)."]}